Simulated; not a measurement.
{"formula": "Cs2SrNb2O7", "space_group": "C2/m", "property": "band gap", "method": {"name": "HSE06, without phonons or spin–orbit coupling, but for the values that name the coupling", "program": "dft", "known_error": "In our tests on 25 oxides of early transition metals to which it gave 2 to 4 eV, HSE06 missed the measured gap, mostly an edge of absorption, by 0.4 eV on average, and was usually too wide."}, "notes": ["Coordinates of k are in the reciprocal axes of the conventional cell."], "values": {"band_gap_eV": 3.11, "gap_type": "indirect", "valence_top_at": "zone-boundary point k = (0, 1, 0)", "conduction_bottom_at": "Γ", "least_direct_gap_eV": 3.73, "least_direct_gap_at": "zone-boundary point k = (0, 0, 0.5)", "band_gap_with_spin_orbit_eV": 3.1}, "structure": {"cell": {"a": 5.715, "b": 5.71, "c": 12.297, "beta": 103.19}, "sites": [["Cs", "4i", 0.1918, 0, 0.3804], ["Sr", "2a", 0, 0, 0], ["Nb", "4i", 0.4019, 0, 0.8266], ["O", "2b", 0, 0.5, 0], ["O", "4i", 0.3389, 0, 0.6725], ["O", "8j", 0.1748, 0.2503, 0.8417]], "relaxed_in": "r²SCAN", "starting_structure": "a calculated one from the Alexandria database"}, "ground_state": {"method": "r²SCAN", "program": "dft", "energy_above_hull_meV_per_atom": 0, "band_gap_eV": 2.16, "magnetic_order": "none"}, "notes_on_the_results": {"notes": ["The gap with spin–orbit coupling is HSE06's, less the 0.01 eV that the coupling takes from the gap in r²SCAN on this structure."]}, "run_times": {"this_property": ["HSE06 single point with band energies (12 atoms, 48 k-points, bands at 3 k-points): 23 s on 16 vCPUs (Intel Xeon).", "r²SCAN+SOC single point with band energies (12 atoms, 48 k-points, with a search for the band edges over many further k-points): 23 s on 16 vCPUs (Intel Xeon).", "Together these used 12 vCPU-minutes.", "Of these, the runs added for a study of the band edges with spin–orbit coupling (methods run: r²SCAN+SOC) used 6.1 vCPU-minutes.", "A calculation may also rest on runs that weren't added for it."]}}